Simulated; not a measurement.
{"formula": "Rb3Ac2BiS6", "space_group": "C2/m", "property": "point defect", "of": {"defect": "Pb on Bi's site"}, "method": {"name": "r²SCAN+rVV10 supercell at one k-point, searched from several starting structures in PBEsol, corrected for its size, and set against HSE06's band edges", "program": "VASP 6.6.1, with our DFT code for the band edges and the permittivity, and pydefect 0.10.1 for the correction", "known_error": "Twenty-four acceptors' levels were 0.26 eV from measured ones on average, and mostly too deep, and localised holes were up to 0.8 eV too deep; formation energies were 0.5 eV off for Schottky and Frenkel pairs, nearly all in halides, and a like calculation of neutral oxygen vacancies was 0.8 eV off."}, "notes": ["Charges from +1 to −1 were calculated, in a supercell of 48 atoms whose images lie 11.8 Å apart. There, at one mean-value k-point, away from Γ, VASP relaxed nine defect structures with PBEsol, and then, with r²SCAN+rVV10, the best at each charge that the defect held. A relaxation stops, often at its first step in the second functional, once it is predicted to gain under 4 meV more in the first or 8 meV in the second, and that gain is counted. One that runs out of steps may have up to 50 meV left. The size correction (after Kumagai and Oba) uses a static permittivity of 9 to 22 by axis.", "Spin–orbit coupling is left out, and could move a level in the 6p shell of Pb by half an eV or more, though hardly one in its 6s shell.", "The remaining notes are on the crystal's structure and ground state.", "Without spin–orbit coupling, the gap in r²SCAN+rVV10 of a compound of Pb, Bi or Po can be far wider than the real one, as it is in PbTe and Bi₂Te₃.", "With spin–orbit coupling a gap in r²SCAN+rVV10 is usually too narrow, so it needn't be nearer the real one than the gap without."], "caution": "Some of these results are doubtful; see the notes after them.", "values": {"host_band_gap_eV": 3.76, "stable_charges": [1, 0, -1], "transition_levels": [{"charges": "+1/0", "above_valence_band_eV": null, "below_conduction_band_eV": null}, {"charges": "0/-1", "above_valence_band_eV": 0.94, "below_conduction_band_eV": 2.82, "kind": "hole localised at the defect"}], "formation_energy_with_fermi_level_at_valence_band_top_eV": {"+1": 0.0, "0": 0.55, "-1": 1.48}, "formation_energy_with_fermi_level_in_mid_gap_eV": -0.4, "growth_for_these_energies": {"favours_the_defect": "most", "chemical_potentials_from_elements_at_0_K_eV": {"Pb": -1.01, "Bi": -1.13}, "in_equilibrium_with": ["solid RbBiS₂ from the Materials Project", "solid PbS from the Materials Project", "solid Rb₂S₃ from the Materials Project", "solid Rb₃BiS₃ (structure by analogy)"]}, "unpaired_electrons": {"+1": 0, "0": 1, "-1": 0}}, "structure": {"cell": {"a": 7.508, "b": 13.004, "c": 8.04, "beta": 108.14}, "sites": [["Rb", "2a", 0, 0, 0], ["Rb", "4g", 0, 0.3337, 0], ["Bi", "2d", 0, 0.5, 0.5], ["Ac", "4h", 0, 0.1667, 0.5], ["S", "4i", 0.2467, 0, 0.7055], ["S", "8j", 0.2295, 0.3391, 0.7059]], "relaxed_in": "r²SCAN+rVV10", "starting_structure": "a calculated one from the Alexandria database"}, "ground_state": {"method": "r²SCAN+rVV10", "program": "our DFT code", "energy_above_hull_meV_per_atom": 3, "magnetic_order": "none"}, "notes_on_the_results": {"notes": ["Aligned by the mean electrostatic potential, HSE06's valence-band top lies 0.28 eV below r²SCAN+rVV10's, and its conduction-band bottom 0.22 eV above r²SCAN+rVV10's, whose gap is 3.26 eV with the supercell's settings. These values leave out spin–orbit coupling, which narrows the ground state's gap by 0.53 eV. Unless it is said below, a deep level stays put while those edges move, so its depth changes by that edge's shift.", "The level (+1/0) isn't settled, since if the localised hole comes out too deep, it comes out too near the valence band. The crossing (+1/−1) doesn't depend on that, and lies 0.74 eV above the valence-band top. At the level (0/−1) the hole is localised on a single Pb (one with 6 S neighbours). Its energy is taken from the orbital that it empties, in the distorted cell with that orbital filled, since r²SCAN would spread it out, and moves with the valence-band top from r²SCAN to HSE06. In our tests holes that spread this far over their neighbours came out 0.2 to 0.3 eV too deep in a cell of the usual size.", "At a charge of −1, it has 6 S at 3.00 to 3.03 Å, where Bi had 6 S at 2.88 Å. At a charge of +1, it has 6 S at 2.77 Å, where Bi had 6 S at 2.88 Å. At a charge of 0 the defect has the localised hole. 28% of its orbital is on one Pb, with 55% in all on six S nearby. The Pb's 6 bonds to S, of 3.00 to 3.03 Å, shorten by between 0.10 and 0.13 Å.", "These energies put the crystal 3 meV per atom above its competing phases of other formulas, which is within the functional's error, so it is taken as level with them, which narrows the chemical potentials' range or fixes them.", "The following capture's numbers are only for information, and aren't settled, since the carrier is loosely trapped, and in GaN such a one's emission came out 0.8 eV too low. At a charge of 0 the defect can capture an electron from the conduction-band bottom, which frees 2.82 eV. The atoms then move, by 2.0 amu^½ Å in mass-weighted distance, and give 0.52 eV to phonons, so the emission peaks at 2.30 eV. Of that relaxation, 0.24 eV is the correction for the cell's size, mostly for the ions' polarisation beyond it. The motion and its forces are only those within the cell. By the forces that set off that motion, the phonons' mean energy is 27 meV, and so the Huang–Rhys factor is 19. That makes the band 0.28 eV wide at half its height in the cold, and 0.40 eV at 300 K. The two states' parabolas cross 2.6 eV up, which is the classical barrier to capture without light. Any error in HSE06's gap passes into these energies.", "By this method a hole also traps itself in the perfect crystal, by 0.32 eV, so no more than the rest of its depth binds it to the defect.", "These numbers aren't settled, and are only for information. Counted from the valence-band top, the runs put the level (+1/0) at 0.55 eV.", "With the Fermi level less than 2.27 eV below the conduction-band bottom its energy is below zero, so it would form until it had pushed the Fermi level back.", "The charge 0 is stable by only 0.19 eV, which is within this method's error, so it may not be stable at all. Only the nearest neighbours are listed, so longer bonds may be left out. In such a compound of Bi, HSE06's gap may be too wide as well as too narrow, and the levels' depths err with it. The edges' error also passes into the formation energies of charged states, and of those with a shallow or localised carrier."]}, "run_times": {"this_property": ["Our DFT code, r²SCAN single point, 2 runs (12 atoms): 9 s (3×3×3 k-mesh) and 23 s (5×5×5 k-mesh) on 4 vCPUs (AMD EPYC).", "Our DFT code, r²SCAN single point with band energies, 3 runs (12 atoms, 3×3×3 k-mesh): from 13 s (bands at 75 k-points) to 14 s (bands at 78 k-points) on 16 vCPUs (AMD EPYC), summing to 40 s.", "Our DFT code, r²SCAN single point with band energies (12 atoms, 63 k-points, bands at 4 k-points): 28 s on 4 vCPUs (AMD EPYC).", "Our DFT code, HSE06 single point with band energies (12 atoms, 18 k-points, bands at 6 k-points): 3.9 min on 16 vCPUs (AMD EPYC).", "Our DFT code, r²SCAN DFPT Γ-point phonons, permittivity and Born charges with their ground state (12 atoms, 3×3×3 k-mesh, 4×4×4 k-mesh for the field's response in a reduced basis, 384-point k-mesh for the sum of the electric susceptibility): 3.8 min on 16 vCPUs (AMD EPYC).", "pydefect, finite-size charge corrections, 13 runs: 2 to 4 s each on 4 vCPUs, summing to 30 s.", "Its runs, timed or not, include those on the perfect crystal, and any on an element, but not those behind its hull of competing phases."]}}